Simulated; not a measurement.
{"formula": "Ca2Pt4SnSb3", "space_group": "P-4m2", "property": "orbital make-up of the electronic states", "method": {"name": "r²SCAN, with Löwdin's projections of the states", "program": "our DFT code", "known_error": "In our tests on 61 crystals, our DFT code and VASP agreed within 0.05 eV on a centre and 1 point on a share nine times in ten, but another choice of orbitals often changes a share by 10 to 60% of itself, and typically moves a centre by 0.1 eV, or by 0.3 for an early metal's d and 0.7 for a metal's p."}, "notes": ["Our DFT code projects the states on free atoms' orbitals, made orthogonal by Löwdin's method, and our own script averages over energy, so counts and shares are approximate.", "A shell's centre is the mean energy of the middle 80% of its filled states, over all its element's atoms, and its marks are the means around their 10% and 90% points. Its count includes its share of the bonds, so a formally empty shell has one too.", "Energies are from the Fermi level, and states are counted down to −12 eV, or −17 for Sn 5s, Sn 5p, Sb 5s and Sb 5p. A shell may have gaps between its marks, so its centre is a mean and needn't be a level. Weight in a distant band can pull a mark far out, and the centre too.", "Densities of states are of both spins, and are converged to about 5%, except beside narrow peaks and in dips. Those at the Fermi level are averaged over about 0.1 eV, so beside a steep edge they take in its tail.", "The rest of the states lies in shells that aren't named, such as most elements' outer s, or in no orbital, as between the atoms. Most metals' empty p shells aren't projected on, so their neighbours' counts and shares take in part of that weight.", "The empty d shell of Ca is projected on for the shares, and not for the counts.", "The d shell of Ca is wide enough to take in part of the neighbours' states, so its weight at the Fermi level can be too high.", "These states are calculated without spin–orbit coupling, which would split Pt 5d, Sb 5p and Sn 5p."], "structure": {"cell": {"a": 4.572, "c": 10.76}, "sites": [["Ca", "2g", 0, 0.5, 0.2333], ["Pt", "1a", 0, 0, 0], ["Pt", "1b", 0.5, 0.5, 0], ["Pt", "2g", 0, 0.5, 0.6304], ["Sn", "1c", 0.5, 0.5, 0.5], ["Sb", "1d", 0, 0, 0.5], ["Sb", "2g", 0, 0.5, 0.8708]], "relaxed_in": "r²SCAN", "starting_structure": "a calculated one from the Alexandria database"}, "values": {"filled_shells": {"Pt 5d": {"electrons_per_atom": 9.2, "centre_eV": -3.67, "lower_mark_eV": -5.5, "upper_mark_eV": -1.7}, "Sn 5s": {"electrons_per_atom": 1.5, "centre_eV": -7.7, "lower_mark_eV": -10.5, "upper_mark_eV": -1.7}, "Sn 5p": {"electrons_per_atom": 2.9, "centre_eV": -3.69, "lower_mark_eV": null, "upper_mark_eV": -0.6}, "Sb 5s": {"electrons_per_atom": 1.7, "centre_eV": -10.23, "lower_mark_eV": -11.6, "upper_mark_eV": -3.4}, "Sb 5p": {"electrons_per_atom": 3.6, "centre_eV": -4.1, "lower_mark_eV": -6.5, "upper_mark_eV": -0.7}}, "states_at_the_fermi_level_per_eV_per_atom": 0.48, "mean_states_per_eV_per_atom_in_ranges_from_the_fermi_level": {"−1.5 to 0 eV": 0.51, "−0.3 to 0 eV": 0.5, "0 to 0.3 eV": 0.43, "0 to 1.5 eV": 0.33}, "shares_at_the_fermi_level_percent": {"Pt 5d": 30, "Sb 5p": 30, "Ca 3d": 14, "Sn 5p": 7, "Sb 5s": 4, "Sn 5s": 3, "the rest": 11}, "states_at_the_fermi_level_per_eV_per_atom_of_its_element": {"Ca 3d": 0.34, "Pt 5d": 0.36, "Sn 5s": 0.16, "Sn 5p": 0.35, "Sb 5s": 0.07, "Sb 5p": 0.47}}, "ground_state": {"method": "r²SCAN", "program": "our DFT code", "energy_above_hull_meV_per_atom": 93, "magnetic_order": "none"}, "notes_on_the_results": {"notes": ["Part of Sn 5p lies far down, among the s bands, which pull its lower mark down to −8.0 eV, so that isn't given as a value.", "Within 1.5 eV of the Fermi level the density of states, per eV and atom and averaged over about 0.1 eV, is highest (0.66) at −0.90 eV. Within 1.5 eV of the Fermi level it is lowest (0.23) at +1.40 eV."]}, "run_times": {"this_property": ["Our DFT code, r²SCAN single point with density of states, 2 runs (10 atoms, 256 k-points, 1,176-point k-mesh for the density of states): 54 to 89 s each on 16 vCPUs (Intel Xeon).", "Of these, the runs added for the analysis of the shells (methods run: r²SCAN) used 14 vCPU-minutes.", "Of these, the runs added for the analysis of the Fermi level (methods run: r²SCAN) used 24 vCPU-minutes.", "A calculation may also rest on runs that weren't added for it."]}}